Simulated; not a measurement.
{"formula": "CoCr2Se3S", "space_group": "Cm", "property": "magnetic ordering temperature, exchange couplings and magnons", "method": {"name": "r²SCAN linear response, with a classical Monte Carlo", "program": "The DFT code and UppASD 6.0.2"}, "notes": ["These values belong to the calculated collinear order, which may well not be the real one, and another order would have others.", "The spins are turned slightly, with all the electrons free to relax, and the energy is mapped on E = −Σ J e·e over pairs of unit vectors, so a positive J favours parallel spins.", "The model leaves out anisotropy, which can hold a collinear order against a small gain.", "The Curie–Weiss temperature is much rougher than an ordering temperature, and can have the wrong sign where couplings compete.", "A coupling's neighbours are the number of such pairs that an atom of its first site has, on average.", "With the same couplings, quantum spins S would have mean-field and Curie–Weiss temperatures (S + 1)/S times as large as these classical ones.", "An element's sites are numbered as they come in the structure.", "The remaining notes are on the crystal's structure and ground state.", "r²SCAN's large moments can open a gap in a chalcogenide or pnictide of Fe, Co or Ni that is really a metal, as FeSe is, though a real gap may also be over twice as wide.", "r²SCAN can choose the wrong magnetic order, or give one to a crystal that really has none."], "caution": "Some of these results are doubtful; see the notes after them.", "structure": {"cell": {"a": 13.128, "b": 3.608, "c": 6.187, "beta": 118.71}, "sites": [["Co", "2a", 0, 0, 0], ["Cr", "2a", 0.2511, 0, 0.2605], ["Cr", "2a", 0.7366, 0, 0.6968], ["Se", "2a", 0.361, 0, 0.0139], ["Se", "2a", 0.6276, 0, 0.9507], ["Se", "2a", 0.8776, 0, 0.5347], ["S", "2a", 0.1249, 0, 0.4349]], "relaxed_in": "r²SCAN", "starting_structure": "a calculated one from the Materials Project"}, "values": {"neel_temperature_K": null, "mean_field_temperature_K": null, "curie_weiss_temperature_K": -322, "model_keeps_the_order": false, "magnon_bandwidth_meV": null, "mean_spins_with_what_they_induce_μB": {"Co": 2.7, "Cr1": 2.83, "Cr2": 2.84}, "chief_couplings": [{"pair": "Co–Cr1", "distance_Å": 2.89, "neighbours": 1, "spins": "opposed", "J_meV": -41.3}, {"pair": "Co–Cr2", "distance_Å": 3.04, "neighbours": 1, "spins": "opposed", "J_meV": -21.7}, {"pair": "Co–Cr2", "distance_Å": 4.32, "neighbours": 2, "spins": "parallel", "J_meV": -7.0}, {"pair": "Cr1–Cr2", "distance_Å": 3.33, "neighbours": 2, "spins": "opposed", "J_meV": -15.8}, {"pair": "Cr1–Cr2", "distance_Å": 3.85, "neighbours": 2, "spins": "parallel", "J_meV": 8.2}, {"pair": "Co–Co", "distance_Å": 3.61, "neighbours": 2, "spins": "parallel", "J_meV": -19.3}, {"pair": "Cr1–Cr1", "distance_Å": 3.61, "neighbours": 2, "spins": "parallel", "J_meV": 6.3}, {"pair": "Cr2–Cr2", "distance_Å": 3.61, "neighbours": 2, "spins": "parallel", "J_meV": 6.5}]}, "ground_state": {"method": "r²SCAN", "program": "dft", "energy_above_hull_meV_per_atom": 43, "magnetic_order": "antiferromagnetic"}, "notes_on_the_results": {"notes": ["In this calculation it is an insulator, with a gap of 0.51 eV. That is judged on a k-mesh, between whose points so narrow a gap may close. The moment on Se1 (0.11 μB) counts as induced, and not as a spin. Induced moments are by Hirshfeld's partitioning.", "All of one atom's couplings add up to: Co +21.6, Cr1 +114, Cr2 +70.4 meV. In such a sum each counts as positive where it favours this order. The model fades them out between 7 and 14 Å, and each sum is of the faded ones, though the chief couplings are given whole. In the model, parallel spins lie 77 meV per spin above this order, with the structure held.", "Cooled in UppASD, the model ends in a spiral or canted state, 3.6 meV per spin below this order. That gain is 9.6% of the cooled state's energy. In that state the Co–Cr1 pairs at 2.89 Å that are opposed in this order have a mean cosine of −0.76, and the Co–Co pairs at 3.61 Å that are parallel in this order have a mean cosine of −0.42.", "In a classical Monte Carlo (UppASD) the cooled state orders at 167 K, against 305 K in mean field. Since that state isn't the collinear order that was calculated, neither of its temperatures is given as a value. Couplings from small turns may not hold so far from the calculated order, so they suggest only that turning some spins would lower it.", "The response is on a k-mesh of 108 points, with a smearing of 0.05 eV.", "For Cr, Mn, Fe and Ni, r²SCAN's couplings are usually too strong (judging by Alaei et al., arXiv:2504.15764). Classical spins order too low, which partly hides that in the temperature."]}, "run_times": {"this_property": ["r²SCAN single point (14 atoms, 80 k-points, spin-polarised, light settings): 9 s on 16 vCPUs (AMD EPYC).", "r²SCAN single point with exchange couplings (14 atoms, 108 k-points, spin-polarised): 4.4 min on 16 vCPUs (Intel Xeon).", "UppASD, classical Heisenberg Monte Carlo temperature scan with the model's ground state (6 spins and 820 couplings per cell, supercells of some thousands of spins): 3.4 min on 2 vCPUs (AMD EPYC).", "Together these used 79 vCPU-minutes."]}}